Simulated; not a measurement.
{"subject": "A step of wet etching: the Si–Ge bond of Si(OSiH₃)(GeH₃)₂–GeH₃, attacked in water by H₂O₂, as an oxidant, with 3 further water molecules", "context": "The cluster is a free molecule that stands for one site of SiGe under its native oxide, with no lattice to hold it. The etchant is met in peroxide baths. Clusters and etchants are crossed systematically, so this needn't be a workable etch, and one step's rate isn't a film's etch rate.", "cluster_smiles": "[SiH3]O[Si:1]([GeH3])([GeH3])[GeH3:2]", "etchant_smiles": "[OH:3][OH:4]", "numbered_atoms": "1 is the centre, 2 leaves it, and 3 or an atom like it attacks, and parts from 4. Protons on N, O, S and halogens are free to move, so the names are of the starting forms.", "total_charge": 0, "method": {"search": "A learned potential (OrbMol-v2), with a correction for the solvent that we fitted to DFT, searched at random for the complexes, intermediates and saddles, with protons passing directly or by way of the other molecules. It kept only paths on which the named etchant breaks the named bond, though a water may bind the centre too, and which leave the cluster's other bonds whole. So an attack by another of the molecules, on another bond or on a capping group may be faster. Most of that search ran on a quicker network that we taught to copy the potential, which then refined the lowest. All structures are closed shells, so no path by way of radicals, or of the solid's own electrons and holes, was searched.", "structures_and_vibrations": "B3LYP-D4 in PySCF, in a C-PCM continuum of water with SMD's radii (but at least 2 Å for metals), then converged the lowest candidates, followed each saddle downhill to both its ends by relaxations in short steps, and gave the vibrations, by differences of its forces. Its basis is def2-SVP on H to F, and def2-TZVP on heavier atoms without the main groups' f functions, with diffuse functions on N, chalcogens and halogens. Every structure, vibration and energy here is from DFT or beyond. ", "energies": "Final energies are single points by PySCF, in the def2-TZVPD basis with density fitting, in SMD's continuum of water at 25 °C, with SMD18's radii for Br and I and at least 2 Å for each metal. Elements past Kr have def2's scalar-relativistic core potentials, and there is no other relativity, no spin–orbit coupling and no counterpoise correction. The second continuum is C-PCM, with 1.2 times the van der Waals radii (1.32 Å for H, and at least 2.4 Å for metals) and no surface tensions. The values in a vacuum are on the same structures. There most ions with two or more negative charges don't bind their last electrons, which only the basis holds in. CCSD(T) is a composite estimate of its basis limit in a vacuum, with ωB97M-V's solvation energy added: Hartree–Fock in quadruple zeta, MP2's correlation extrapolated from triple and quadruple zeta (both by PySCF), and Psi4's DLPNO-CCSD(T) less its local MP2 in triple zeta, with its normal cut-offs, but for a tight one on pairs and looser ones on triples. The bases are jun-cc-pV(n+d)Z for H, B to F and Al to Cl, cc-pwCVnZ for the d block, and aug-cc-pwCVnZ less its highest diffuse shell for the heavier p block, with core potentials from Cu on. The d block's outer cores and the heavier p block's d shells are correlated, and other cores are frozen. On 14 small reactions of ours, the local approximation was 0.014 eV (0.6% of their mean size) from canonical CCSD(T) on average, and at most 0.04 eV (3%), and bound every complex a little too weakly.", "charges_and_bond_orders": "Charges, Wiberg's bond orders (both in intrinsic atomic orbitals) and frontier levels are ωB97M-V's in SMD. Atoms are numbered by their lines in that point's own structure, and angles are in degrees.", "free_energies": "A free energy adds to each method's energy the zero-point and thermal terms of a rigid rotor and harmonic oscillator, with Grimme's free-rotor entropy for soft modes, at 1 mol/L. Each state is the lowest arrangement that was found for it, with no symmetry number or entropy of conformers, so values are for one bond. Changes of conformer and of hydrogen bonds, the moves of protons away from an intermediate's centre or within the reactants' and products' complexes, and a metal's uptake of water are all taken to be fast.", "barriers_and_rates": "The barrier is the largest rise in free energy along the path, from the separate reactants, their complex, or any intermediate that is reached before that rise's top. B3LYP-D4, with estimated thermal terms, judges which minima off the path are so reached. But where such a minimum seemed deep enough to raise the barrier, and its way in lay within about 30 kJ/mol of that top, ωB97M-V at 25 °C settles it for all methods. Every method's barrier is along the path that is lowest by ωB97M-V, which needn't be its own lowest. Rates are Eyring's, with no tunnelling or recrossing. The continuum is that of pure water at 25 °C at every temperature, which is a rough stand-in for a hot or concentrated bath, and its own entropy is counted in the energy. Bringing molecules together costs a gas's entropy here, so a barrier from the separate reactants probably grows too fast with temperature, by roughly 15 kJ/mol in 100 K, and these rates give no reliable activation energy."}, "known_errors": "These calculations missed their check against measurements, in every method. On 31 measured rates of molecules in water, ωB97M-V's barriers are 13 kJ/mol (17%) off on average, which is over a hundredfold in rate. It orders 49 of 53 clearly different pairs of molecules' rates rightly, but its differences are about as far off as the measured ones are large. Against 19 etch rates of Si, Ge and their compounds, each taken as one site's barrier, it's 27 kJ/mol (30%) off, and orders only 16 of 21 clear pairs rightly, so it doesn't predict selectivities. Its 22 activation energies are 30 kJ/mol (51%) too low on average. No molecule tested an oxidation, fluoride's attack on Si, or any bond of Si or Ge but Si–O, and nothing tested HfO₂, ZrO₂, a low-k film or any III–V compound but AlN. For bonds of Ge, ωB97M-V rightly makes SiGe slower than Si in TMAH, but with a barrier 40 kJ/mol (46%) too high. That of Ge in H₂O₂ is 57 (83%) too high, which wrongly makes it slower than Si there, though it really etches far faster. In our oxidations by peroxides, ωB97M-V is on average 14 kJ/mol (about 12% of the barrier) above CCSD(T) at 100 highest saddles whose O–O is over 1.7 Å, by up to 49, but on average level with it at 292 shorter ones. So a barrier with a long O–O is probably too high, and its choice between two mechanisms with unlike O–O lengths is unreliable. The products' complex is the lowest oxidised form that was found, which may lie further steps beyond the last saddle. In our own tests, three new searches in place of the one, with an earlier and less thorough way of following them up, moved 102 barriers by 4 kJ/mol (6%) on average, 13 of them by over 10, and by at most 26. Converging and vibrating the structures again in a triple-zeta basis on every atom moved 21 smaller cases' barriers by 1.2 kJ/mol (1.4%) on average, and by at most 4. The forces leave out the grid's response. Adding it, on a finer grid, moved 34 structures' free energies by 0.3 kJ/mol on average (0.4% of a typical barrier), and by at most 3.", "separate_reactants": {"about": "The zero of every level is the cluster alone at 1 mol/L, and the etchant together with its waters at 1 mol/L, each in the continuum.", "cluster": {"centre": "Si3", "centre's_charge": 0.62, "centre's_neighbours": [{"atoms": "Si3–Ge6", "group": "GeH₃, which leaves", "length_ang": 2.398, "bond_order": 0.95, "charge": 0.2}, {"atoms": "Si3–O2", "group": "O(Si)", "length_ang": 1.664, "bond_order": 0.72, "charge": -1.0, "hydrogen_bonds_accepted": 0, "angle_from_the_leaving_atom": 110}, {"atoms": "Si3–Ge4", "group": "GeH₃", "length_ang": 2.397, "bond_order": 0.95, "charge": 0.2, "angle_from_the_leaving_atom": 109}, {"atoms": "Si3–Ge5", "group": "GeH₃", "length_ang": 2.392, "bond_order": 0.96, "charge": 0.22, "angle_from_the_leaving_atom": 110}], "highest_filled_eV": -9.113, "lowest_empty_eV": 0.931}, "etchant_with_its_waters": {"molecules": "H₂O₂ + 3 H₂O", "highest_filled_eV": -10.452}}, "mechanism": "oxidation in several steps", "lowest_path_found": [{"point": "the reactants' complex", "molecules": "Ge₃Si₂H₁₂O + H₂O₂ + 3 H₂O", "free_energy_at_25_C_kJ_per_mol": {"ωB97M-V": 30.5, "PBE0-D3(BJ)": 28.1, "r²SCAN-D4": 28.9, "LC-ωPBE-D3(BJ)": 29.9, "ωB97M-V in C-PCM": 38.8}, "energy_without_thermal_terms_by_ωB97M-V_kJ_per_mol": -30.4, "centre": "Si3", "centre's_charge": 0.58, "centre's_neighbours": [{"atoms": "Si3–Ge6", "group": "GeH₃, which leaves", "length_ang": 2.397, "bond_order": 0.95, "charge": 0.21}, {"atoms": "Si3–O2", "group": "O(Si)", "length_ang": 1.685, "bond_order": 0.7, "charge": -0.98, "hydrogen_bonds_accepted": 1, "angle_from_the_leaving_atom": 110}, {"atoms": "Si3–Ge4", "group": "GeH₃", "length_ang": 2.397, "bond_order": 0.95, "charge": 0.21, "angle_from_the_leaving_atom": 110}, {"atoms": "Si3–Ge5", "group": "GeH₃", "length_ang": 2.394, "bond_order": 0.96, "charge": 0.23, "angle_from_the_leaving_atom": 110}]}, {"point": "saddle 1", "what": "Between the two ends of its descents, Si3–O7 forms, H24 moves from O7 to O9 and H27 moves from O9 to O11.", "unstable_mode_per_cm": "451i", "that_mode_mostly_changes": ["O9–H27", "O11–H27"], "free_energy_at_25_C_kJ_per_mol": {"ωB97M-V": 81.3, "PBE0-D3(BJ)": 80.0, "r²SCAN-D4": 66.6, "LC-ωPBE-D3(BJ)": 84.0, "ωB97M-V in C-PCM": 89.3}, "energy_without_thermal_terms_by_ωB97M-V_kJ_per_mol": 24.9, "note": "By ωB97M-V, with the thermal terms, it lies under a neighbouring minimum, and so is no barrier from that side.", "centre": "Si3", "centre's_charge": 0.68, "centre's_neighbours": [{"atoms": "Si3–Ge6", "group": "GeH₃, which leaves", "length_ang": 2.405, "bond_order": 0.92, "charge": 0.19}, {"atoms": "Si3–O2", "group": "O(Si)", "length_ang": 1.773, "bond_order": 0.52, "charge": -1.04, "hydrogen_bonds_accepted": 0, "angle_from_the_leaving_atom": 90}, {"atoms": "Si3–Ge4", "group": "GeH₃", "length_ang": 2.401, "bond_order": 0.93, "charge": 0.18, "angle_from_the_leaving_atom": 118}, {"atoms": "Si3–Ge5", "group": "GeH₃", "length_ang": 2.406, "bond_order": 0.93, "charge": 0.18, "angle_from_the_leaving_atom": 120}, {"atoms": "Si3–O7", "group": "O(O)", "length_ang": 1.998, "bond_order": 0.36, "charge": -0.49, "hydrogen_bonds_accepted": 2, "angle_from_the_leaving_atom": 84}], "other_changing_bonds": [{"atoms": "O7–H24", "length_ang": 1.571, "bond_order": 0.16}, {"atoms": "O9–H24", "length_ang": 1.021, "bond_order": 0.67}, {"atoms": "O9–H27", "length_ang": 1.255, "bond_order": 0.38}, {"atoms": "O11–H27", "length_ang": 1.169, "bond_order": 0.46}]}, {"point": "intermediate 1", "what": "an adduct", "molecules": "Ge₃Si₂H₁₃O₃⁻ + H₃O⁺ + 2 H₂O", "free_energy_at_25_C_kJ_per_mol": {"ωB97M-V": 84.9, "PBE0-D3(BJ)": 84.5, "r²SCAN-D4": 71.4, "LC-ωPBE-D3(BJ)": 88.5, "ωB97M-V in C-PCM": 93.2}, "energy_without_thermal_terms_by_ωB97M-V_kJ_per_mol": 23.3, "centre": "Si3", "centre's_charge": 0.68, "centre's_neighbours": [{"atoms": "Si3–Ge6", "group": "GeH₃, which leaves", "length_ang": 2.405, "bond_order": 0.92, "charge": 0.19}, {"atoms": "Si3–O2", "group": "O(Si)", "length_ang": 1.776, "bond_order": 0.52, "charge": -1.04, "hydrogen_bonds_accepted": 0, "angle_from_the_leaving_atom": 89}, {"atoms": "Si3–Ge4", "group": "GeH₃", "length_ang": 2.402, "bond_order": 0.93, "charge": 0.18, "angle_from_the_leaving_atom": 119}, {"atoms": "Si3–Ge5", "group": "GeH₃", "length_ang": 2.407, "bond_order": 0.93, "charge": 0.18, "angle_from_the_leaving_atom": 121}, {"atoms": "Si3–O7", "group": "O(O)", "length_ang": 1.98, "bond_order": 0.37, "charge": -0.5, "hydrogen_bonds_accepted": 2, "angle_from_the_leaving_atom": 84}]}, {"point": "saddle 2", "what": "Between the two ends of its descents, Ge6–O7 forms, Si3–Ge6 breaks, O7–O8 breaks, H26 moves from O9 to O11 and H30 moves from O11 to O8.", "unstable_mode_per_cm": "378i", "that_mode_mostly_changes": ["O7–O8", "Ge6–O7"], "free_energy_at_25_C_kJ_per_mol": {"ωB97M-V": 103.6, "PBE0-D3(BJ)": 88.2, "r²SCAN-D4": 56.0, "LC-ωPBE-D3(BJ)": 121.9, "ωB97M-V in C-PCM": 108.2}, "energy_without_thermal_terms_by_ωB97M-V_kJ_per_mol": 45.9, "centre": "Si3", "centre's_charge": 0.87, "centre's_neighbours": [{"atoms": "Si3–Ge6", "group": "GeH₃, which leaves", "length_ang": 2.574, "bond_order": 0.63, "charge": 0.07}, {"atoms": "Si3–O2", "group": "O(Si)", "length_ang": 1.749, "bond_order": 0.52, "charge": -1.02, "hydrogen_bonds_accepted": 1, "angle_from_the_leaving_atom": 164}, {"atoms": "Si3–Ge4", "group": "GeH₃", "length_ang": 2.415, "bond_order": 0.89, "charge": 0.14, "angle_from_the_leaving_atom": 91}, {"atoms": "Si3–Ge5", "group": "GeH₃", "length_ang": 2.406, "bond_order": 0.9, "charge": 0.14, "angle_from_the_leaving_atom": 91}, {"atoms": "Si3–O7", "group": "O(O)", "length_ang": 1.734, "bond_order": 0.62, "charge": -0.55, "hydrogen_bonds_accepted": 1, "angle_from_the_leaving_atom": 73}], "other_changing_bonds": [{"atoms": "Ge6–O7", "length_ang": 2.644, "bond_order": 0.13}, {"atoms": "O7–O8", "length_ang": 1.599, "bond_order": 0.84}, {"atoms": "O9–H26", "length_ang": 1.074, "bond_order": 0.57}, {"atoms": "O11–H26", "length_ang": 1.412, "bond_order": 0.26}]}, {"point": "the products' complex", "molecules": "Ge₃Si₂H₁₂O₂ + 4 H₂O", "free_energy_at_25_C_kJ_per_mol": {"ωB97M-V": -424.8, "PBE0-D3(BJ)": -404.4, "r²SCAN-D4": -416.8, "LC-ωPBE-D3(BJ)": -418.3, "ωB97M-V in C-PCM": -410.8}, "energy_without_thermal_terms_by_ωB97M-V_kJ_per_mol": -488.3, "centre": "Si3", "centre's_charge": 1.11, "centre's_neighbours": [{"atoms": "Si3–Ge6", "group": "GeH₃(O), which leaves", "length_ang": 3.191, "bond_order": 0, "charge": 0.81}, {"atoms": "Si3–O2", "group": "O(Si)", "length_ang": 1.661, "bond_order": 0.69, "charge": -1.0, "hydrogen_bonds_accepted": 1}, {"atoms": "Si3–Ge4", "group": "GeH₃", "length_ang": 2.397, "bond_order": 0.92, "charge": 0.17}, {"atoms": "Si3–Ge5", "group": "GeH₃", "length_ang": 2.399, "bond_order": 0.91, "charge": 0.16}, {"atoms": "Si3–O7", "group": "O(Ge)", "length_ang": 1.641, "bond_order": 0.79, "charge": -0.94, "hydrogen_bonds_accepted": 1}], "imaginary_modes_counted_as_real_per_cm": ["48i"]}], "barrier": {"at_25_C_kJ_per_mol": {"ωB97M-V": 103.6, "PBE0-D3(BJ)": 88.2, "r²SCAN-D4": 71.4, "LC-ωPBE-D3(BJ)": 121.9, "ωB97M-V in C-PCM": 108.2}, "range_over_the_methods_kJ_per_mol": 50.5, "that_range_as_percent_of_ωB97M-V's_barrier": 49, "by_ωB97M-V_it_runs": "from the separate reactants to saddle 2", "its_parts_by_ωB97M-V_kJ_per_mol": {"energy_in_a_vacuum": 21.3, "the_continuum": 24.5, "zero_point_energy": -0.9, "thermal_enthalpy": -3.9, "minus_T_times_entropy": 62.6}, "the_same_rise_by_the_structures'_B3LYP-D4_kJ_per_mol": 98.4}, "rates": [{"celsius": 25, "barrier_by_ωB97M-V_kJ_per_mol": 103.6, "log10_of_the_rate_per_second_with_1_mol_per_L_of_etchant": {"ωB97M-V": -5.3, "PBE0-D3(BJ)": -2.7, "r²SCAN-D4": 0.3, "LC-ωPBE-D3(BJ)": -8.6, "ωB97M-V in C-PCM": -6.2}, "log10_of_the_dilute_rate_constant_from_the_separate_reactants_by_ωB97M-V_L_per_mol_s": -5.3}, {"celsius": 80, "barrier_by_ωB97M-V_kJ_per_mol": 115.2, "log10_of_the_rate_per_second_with_1_mol_per_L_of_etchant": {"ωB97M-V": -4.2, "PBE0-D3(BJ)": -1.9, "r²SCAN-D4": 0.6, "LC-ωPBE-D3(BJ)": -6.9, "ωB97M-V in C-PCM": -4.9}}], "net_reaction": {"about": "That bond's reaction with the neutral reagent, between separate molecules in the continuum with no explicit water, each at 1 mol/L but for water, which is pure. The path's own products may differ from these, as by taking up water. Against eight measured equilibria, ωB97M-V's net reactions are 28 kJ/mol (109%) too favourable for the four in which HF replaces a borate's OH, and 6 (47%) off on average for the rest.", "smiles": "OO + [SiH3]O[Si]([GeH3])([GeH3])[GeH3] >> O + [SiH3]O[Si]([GeH3])([GeH3])[O][GeH3]", "free_energy_at_25_C_kJ_per_mol": {"ωB97M-V": -446.8, "PBE0-D3(BJ)": -424.1, "r²SCAN-D4": -435.9, "LC-ωPBE-D3(BJ)": -440.1, "CCSD(T)": -452.1, "ωB97M-V in C-PCM": -443.8}, "energy_without_thermal_terms_by_ωB97M-V_kJ_per_mol": -461.1}, "other_saddles_or_held_points": {"about": "These are the structures' own B3LYP-D4 energies, with no thermal terms, above the reactants' complex. None is on the paths above.", "list": [{"between": ["the reactants' complex", "the products' complex"], "is_a_saddle": true, "energy_kJ_per_mol": 88.6, "changing_bonds_ang": ["Si–Ge 2.52", "Ge–O 2.59", "O–O 1.66", "O–H 1.52", "O–H 1.39", "O–H 1.08", "O–H 1.04"]}]}, "starts_in_the_search": 8835, "series": ["Si–GeH₃, with GeH₃ or OSiH₃ on the centre, in which what changes is the number of OSiH₃ groups on the centre", "Si(OSiH₃)(GeH₃)₂–GeH₃ with each etchant"], "structures_ang": {"the separate cluster": ["Si 1.829 0.213 2.210", "O 1.259 -0.197 0.722", "Si -0.044 -0.115 -0.310", "Ge -0.592 2.180 -0.731", "Ge 0.579 -1.211 -2.343", "Ge -1.929 -1.213 0.685", "H 1.055 -0.493 3.261", "H 1.708 1.677 2.415", "H 3.252 -0.189 2.279", "H -1.768 2.268 -1.726", "H 0.607 2.945 -1.332", "H -1.011 2.899 0.570", "H 0.948 -2.688 -2.084", "H 1.795 -0.519 -2.996", "H -0.594 -1.173 -3.344", "H -3.136 -1.164 -0.276", "H -1.616 -2.694 0.992", "H -2.340 -0.528 2.007"], "the reactants' complex": ["Si -2.447 1.239 1.444", "O -1.463 0.665 0.229", "Si -0.387 1.354 -0.869", "Ge -1.612 2.702 -2.427", "Ge 0.738 -0.415 -2.025", "Ge 1.198 2.714 0.309", "O -1.156 -1.812 2.093", "O -1.317 -2.054 0.683", "O 1.348 -0.957 2.313", "O 2.838 -2.790 0.950", "O 0.608 -3.823 -0.248", "H -3.520 0.247 1.661", "H -1.653 1.436 2.678", "H -3.025 2.536 1.016", "H -0.644 3.270 -3.485", "H -2.311 3.885 -1.725", "H -2.689 1.865 -3.149", "H 1.354 0.161 -3.317", "H -0.249 -1.535 -2.412", "H 1.872 -1.021 -1.177", "H 0.484 3.789 1.156", "H 2.077 1.867 1.256", "H 2.124 3.421 -0.701", "H -0.203 -1.501 2.165", "H -1.410 -1.140 0.322", "H 1.946 -1.572 1.814", "H 1.468 -0.089 1.896", "H 2.082 -3.202 0.459", "H 3.365 -2.350 0.266", "H -0.072 -3.169 0.036", "H 0.658 -3.720 -1.210"], "saddle 1": ["Si -1.773 3.855 -0.234", "O -0.801 2.579 -0.505", "Si -0.490 0.907 -0.004", "Ge -2.495 0.077 -1.032", "Ge -0.431 1.369 2.356", "Ge 1.539 0.910 -1.293", "O 0.026 -0.975 0.427", "O -0.839 -1.611 1.406", "O 2.331 -1.694 1.342", "O 0.368 -2.875 -1.448", "O 2.609 -3.442 -0.307", "H -0.963 5.080 0.003", "H -2.643 3.637 0.955", "H -2.655 4.107 -1.406", "H -2.372 0.136 -2.576", "H -3.727 0.946 -0.673", "H -2.874 -1.389 -0.690", "H 0.619 0.525 3.119", "H -0.070 2.859 2.606", "H -1.781 1.146 3.083", "H 2.328 -0.414 -1.416", "H 1.230 1.376 -2.738", "H 2.526 1.956 -0.714", "H 1.437 -1.314 1.030", "H -1.590 -1.917 0.863", "H 2.988 -0.991 1.210", "H 2.540 -2.619 0.519", "H 0.482 -2.468 -2.321", "H 0.168 -2.120 -0.828", "H 1.744 -3.314 -0.841", "H 2.567 -4.321 0.108"], "intermediate 1": ["Si -1.774 3.846 -0.252", "O -0.796 2.571 -0.507", "Si -0.492 0.896 0.000", "Ge -2.499 0.077 -1.034", "Ge -0.454 1.372 2.359", "Ge 1.543 0.905 -1.281", "O 0.023 -0.967 0.429", "O -0.838 -1.604 1.413", "O 2.392 -1.689 1.386", "O 0.379 -2.856 -1.395", "O 2.583 -3.443 -0.377", "H -0.971 5.075 -0.012", "H -2.657 3.633 0.929", "H -2.644 4.090 -1.434", "H -2.364 0.106 -2.577", "H -3.728 0.963 -0.701", "H -2.896 -1.379 -0.668", "H 0.596 0.541 3.136", "H -0.108 2.865 2.607", "H -1.807 1.141 3.077", "H 2.330 -0.419 -1.415", "H 1.243 1.387 -2.723", "H 2.531 1.943 -0.687", "H 1.516 -1.309 1.080", "H -1.607 -1.883 0.881", "H 3.042 -0.979 1.266", "H 2.588 -2.725 0.408", "H 0.478 -2.463 -2.276", "H 0.173 -2.092 -0.777", "H 1.663 -3.271 -0.876", "H 2.556 -4.332 0.020"], "saddle 2": ["Si -0.322 -1.409 -3.400", "O -0.430 -0.565 -1.997", "Si 0.617 0.199 -0.823", "Ge 1.815 1.599 -2.384", "Ge 1.787 -1.772 -0.093", "Ge 1.549 1.560 1.154", "O -0.737 0.711 0.133", "O -2.173 0.125 -0.256", "O -1.778 -0.217 3.573", "O -1.811 1.973 2.322", "O -1.921 -1.759 1.633", "H -0.929 -0.628 -4.507", "H 1.093 -1.701 -3.740", "H -1.057 -2.691 -3.259", "H 3.336 1.614 -2.098", "H 1.642 1.192 -3.872", "H 1.343 3.072 -2.283", "H 1.077 -2.381 1.146", "H 3.246 -1.497 0.339", "H 1.834 -2.903 -1.153", "H 3.103 1.614 1.013", "H 1.120 3.051 1.281", "H 1.304 0.951 2.567", "H -1.429 1.663 1.467", "H -1.915 -0.267 -1.125", "H -1.808 -0.927 2.768", "H -0.916 -0.301 4.019", "H -2.717 2.256 2.120", "H -1.805 0.724 3.117", "H -2.064 -1.120 0.876", "H -1.055 -2.167 1.461"], "the products' complex": ["Si -1.155 -1.609 -2.402", "O -0.296 -1.025 -1.115", "Si 1.109 -0.231 -0.724", "Ge 1.220 1.836 -1.932", "Ge 2.937 -1.698 -1.239", "Ge 1.279 -0.901 2.390", "O 1.045 0.115 0.878", "O -2.468 -0.662 0.883", "O -1.949 0.737 3.220", "O -0.506 2.376 1.522", "O -2.512 1.822 -0.358", "H -2.433 -2.141 -1.881", "H -1.414 -0.512 -3.366", "H -0.388 -2.686 -3.071", "H 2.212 2.806 -1.260", "H 1.712 1.574 -3.372", "H -0.154 2.533 -2.025", "H 2.776 -3.067 -0.544", "H 4.286 -1.089 -0.801", "H 2.997 -1.944 -2.762", "H 2.661 -1.552 2.244", "H 1.204 0.122 3.526", "H 0.137 -1.924 2.411", "H 0.122 1.657 1.294", "H -1.616 -0.925 0.496", "H -2.249 -0.280 1.766", "H -1.349 0.332 3.864", "H -1.199 2.304 0.825", "H -1.395 1.397 2.734", "H -2.578 0.904 -0.002", "H -2.037 1.731 -1.199"]}, "run_times": ["search by a learned potential (OrbMol-v2) plus a model of solvation (31 atoms): 626 s on 32 vCPUs (AMD EPYC).", "convergence of saddles, with the descents to their ends, by B3LYP-D4 in C-PCM water, in PySCF, 5 runs (31 atoms): 871 to 6,609 s each on 16 vCPUs (AMD EPYC, Intel Xeon).", "relaxation of the lowest candidates by B3LYP-D4 in C-PCM water, in PySCF, 3 runs (31 atoms): 556 to 894 s each on 16 vCPUs (AMD EPYC).", "vibrations by B3LYP-D4 in C-PCM water, in PySCF, 5 runs (31 atoms): 747 to 1,332 s each on 32 vCPUs (AMD EPYC, Intel Xeon).", "def2-TZVPD single points in PySCF, in four functionals in SMD water, and in ωB97M-V also in C-PCM and a vacuum, 6 runs (31 atoms): 796 to 1,156 s each on 8 vCPUs (AMD EPYC).", "search by a learned potential (OrbMol-v2) plus a model of solvation, 3 runs (13 to 19 atoms): 121 to 194 s each on 16 vCPUs (AMD EPYC, Intel Xeon).", "relaxation of the lowest candidates by B3LYP-D4 in C-PCM water, in PySCF, 2 runs (18 to 19 atoms): 275 to 334 s each on 8 vCPUs (AMD EPYC).", "vibrations by B3LYP-D4 in C-PCM water, in PySCF, 2 runs (18 to 19 atoms): 341 to 513 s each on 16 vCPUs (AMD EPYC, Intel Xeon).", "relaxation of the lowest candidates by B3LYP-D4 in C-PCM water, in PySCF, 3 runs (3 to 13 atoms): 17 to 130 s each on 4 vCPUs (AMD EPYC).", "vibrations by B3LYP-D4 in C-PCM water, in PySCF, 3 runs (3 to 13 atoms): 7 to 184 s each on 4 vCPUs (AMD EPYC, Intel Xeon).", "search by a learned potential (OrbMol-v2) plus a model of solvation, 2 runs (3 to 4 atoms): 10 to 60 s each on 4 vCPUs (AMD EPYC).", "def2-TZVPD single points in PySCF, in four functionals in SMD water, and in ωB97M-V also in C-PCM and a vacuum, 5 runs (3 to 19 atoms): 18 to 398 s each on 4 vCPUs (AMD EPYC, Intel Xeon)."]}